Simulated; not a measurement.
{"formula": "TaMn2", "space_group": "P6_3/mmc", "property": "relaxed structure and ground state", "method": {"name": "optB86b-vdW", "program": "VASP 6.6.1", "in_general": "The crystal is relaxed with density functional theory in VASP, a plane-wave PAW code, using optB86b-vdW, a nonlocal van der Waals functional, with spin. DFT starts from a learned potential's guess (PET-MAD or PET-OMat) where that lies near the starting structure, and from the starting structure too where the guess goes far. A few collinear magnetic orders are tried wherever a moment survives, and the relaxation keeps the starting symmetry unless such an order lowers it. All this is at 0 K, for perfectly ordered crystals, without zero-point energy, spin–orbit coupling or a Hubbard U. VASP gives the energies, forces and stresses, and our own optimiser moves the atoms and the cell, with the stress corrected for the finite cutoff.", "caveats": ["This functional's exchange is a GGA's, which makes a magnetic insulator's gap far too narrow, or closes it. In our test rev-vdW-DF2 gave NiCl₂ 1.0 eV, where HSE06 gave 4.2."]}, "notes": ["This functional's exchange is a GGA's, which makes a magnetic insulator's gap far too narrow, or closes it. In our test rev-vdW-DF2 gave NiCl₂ 1.0 eV, where HSE06 gave 4.2."], "values": {"volume_Å3_per_atom": 12.91, "density_g_per_cm3": 12.47, "formation_energy_eV_per_atom": -0.265, "band_gap_eV": 0.0, "magnetic_order": "antiferromagnetic", "net_spin_moment_μB_per_formula_unit": 0.0, "largest_atomic_spin_moment_μB": 0.83}, "structure": {"cell": {"a": 4.77, "c": 7.859}, "sites": [["Ta", "4f", "1/3", "2/3", 0.0637], ["Mn", "2a", 0, 0, 0], ["Mn", "6h", 0.8281, 0.6562, 0.25]], "relaxed_in": "optB86b-vdW", "starting_structure": "a calculated one from the Materials Project", "before_relaxation": {"space_group": "P6_3/mmc", "cell": {"a": 4.952, "c": 7.869}, "sites": [["Ta", "4f", "1/3", "2/3", 0.0603], ["Mn", "2a", 0, 0, 0], ["Mn", "6h", 0.8301, 0.6602, 0.25]]}}, "notes_on_the_results": {"notes": ["Relaxed TaMn₂: space group P6_3/mmc, 12 atoms in the primitive cell, 12.91 Å³ per atom, 12.47 g/cm³", "Neighbours: Ta has 12 Mn at 2.80 Å and 4 Ta at 2.93 Å. Mn1 has 6 Mn at 2.42 Å and 6 Ta at 2.80 Å [icosahedron]. Mn2 has 6 Mn (2 at 2.31, 2 at 2.42 and 2 at 2.46 Å) and 6 Ta at 2.80 Å [icosahedron].", "Formation energy: −0.265 eV per atom, from bcc Ta (space group Im-3m) and antiferromagnetic γ-Mn (space group I4/mmm, not its usual form).", "Magnetism: undecided, since the lowest states are too close to rank with confidence. One has a net moment of 0.4 μB per formula unit, and the results here are for another, which is antiferromagnetic, with no net moment. Spins are opposed in 2/3 of the Mn2–Mn2 pairs at 2.31 Å and in none of the Mn1–Mn2 pairs at 2.42 Å. The moments within atomic spheres, whose radii are about 0.4 of each atom's shortest bond and so grow with it, are Mn1 ±0.83; Mn2 ±0.63 and ±0.50 μB. DFT often gives a metal weak moments that the real one lacks, so these may not be real.", "This is the lowest state found from 35 collinear starts. On the structure relaxed from parallel spins, rougher runs with fewer k-points give the states these energies in meV per Mn, by the share of pairs that are opposed: this order (2/3 of Mn2–Mn2 at 2.31 Å, none of Mn1–Mn2 at 2.42 Å and none of Mn1–Mn1 at 3.91 Å), −4.3; parallel (0.4 μB on only 1/4 of the Mn), −0.3; parallel (0.2 to 0.4 μB on only 5/8 of the Mn), −0.3; no moments, 0. With each relaxed and with the full k-points, this state lies 6.2 meV per Mn below the state without moments. The list leaves out further states, from −0.3 up.", "This order strains the crystal by up to 0.2% and shifts atoms by up to 0.02 Å, which is averaged out in the structure above.", "Band gap (optB86b-vdW): none, so it is a metal. The density of states at the Fermi level, averaged over about 0.1 eV, is 1.19 per eV per atom."]}, "run_times": {"this_calculation": ["VASP, optB86b-vdW single point, 35 runs (12 atoms): from 2.2 min (192 k-points, light settings) to 14 min (196 k-points, spin-polarised, light settings) on 16 vCPUs, summing to 4.4 h.", "VASP, optB86b-vdW single point, 8 runs (24 atoms, spin-polarised): from 11 min (96 k-points, light settings) to 39 min (250 k-points) on 32 vCPUs, summing to 2.7 h.", "The learned potential PET-OMat, finite-difference Hessian to precondition DFT's relaxation, 8 runs: from 8 s (12 atoms) to 15 s (24 atoms) on 4 vCPUs, summing to 92 s.", "VASP, optB86b-vdW relaxation, 5 runs (12 atoms): from 6.0 min (196 k-points, 4 steps) to 41 min (144 k-points, spin-polarised, 9 steps) on 16 vCPUs (Intel Xeon), summing to 1.8 h.", "VASP, optB86b-vdW relaxation, 3 runs (24 atoms, spin-polarised): from 83 min (60 k-points, 9 steps) to 1.7 h (60 k-points, 12 steps) on 32 vCPUs, summing to 4.7 h.", "VASP, optB86b-vdW single point with band energies (24 atoms, 160 k-points, bands at 102 k-points, spin-polarised): 42 min on 32 vCPUs (AMD EPYC).", "Together these used 358 vCPU-hours."]}}